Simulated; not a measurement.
{"formula": "ScF3", "space_group": "Pm-3m", "property": "point defect", "of": {"defect": "Zn on Sc's site"}, "method": {"name": "HSE06 supercell at one k-point, with the atoms held where r²SCAN left them after a search in PBEsol, and corrected for its size", "program": "VASP 6.6.1, with our DFT code for the band gap and the permittivities, and pydefect 0.10.1 for the correction", "known_error": "Only two deep acceptors' levels were checked, which were 0.06 and 0.13 eV deeper than measured; it binds localised holes less deeply than our study in r²SCAN, by up to 2 eV in the widest gaps."}, "notes": ["This Zn has no valence electron left to give once the defect's charge is −1, so at +1 the further holes are on the host's atoms. Only the nearest neighbours are listed, so longer bonds may be left out.", "The remaining notes are on the crystal's structure and ground state.", "The gap of a halide in r²SCAN is typically 25 to 35% too narrow, by our tests."], "caution": "Some of these results are doubtful; see the notes after them.", "values": {"host_band_gap_eV": 8.8, "stable_charges": null, "transition_levels": [{"charges": "+2/+1", "above_valence_band_eV": null, "below_conduction_band_eV": null}, {"charges": "+1/0", "above_valence_band_eV": null, "below_conduction_band_eV": null}, {"charges": "0/-1", "above_valence_band_eV": 1.31, "below_conduction_band_eV": 7.49}]}, "structure": {"cell": {"a": 4.03}, "sites": [["Sc", "1a", 0, 0, 0], ["F", "3d", 0.5, 0, 0]], "relaxed_in": "r²SCAN", "starting_structure": "a calculated one from the Materials Project"}, "ground_state": {"method": "r²SCAN", "program": "our DFT code", "energy_above_hull_meV_per_atom": 0, "magnetic_order": "none"}, "notes_on_the_results": {"notes": ["Charges from +3 to −1 were calculated, in a supercell of 48 atoms whose images lie 9.9 Å apart. There, at one mean-value k-point, away from Γ, VASP relaxed 20 defect structures with PBEsol, and then, with r²SCAN, the best at each charge that the defect held. A relaxation stops, often at its first step in the second functional, once it is predicted to gain under 4 meV more in the first or 8 meV in the second, and that gain is counted. One that runs out of steps may have up to 50 meV left. The size correction (after Kumagai and Oba) uses a static permittivity of 7.4.", "VASP then ran HSE06 on four of the defect's structures and on the perfect cell, with the atoms held. Those are the states that were stable in r²SCAN or might become so, and the hybrid hasn't tested any other charge. The valence-band top is the perfect cell's highest level, moved by r²SCAN's step from its k-point to the true top, and the gap of 8.8 eV is HSE06's by our DFT code.", "The study in r²SCAN has these doubts. The closed shell at a charge of +1 came out unstable beside a stable open one, from whose structure it wasn't started. So a lower form or spin of it may have been missed, and its energy and levels aren't settled. By this method a hole also traps itself in the perfect crystal, by 1.77 eV, so no more than the rest of its depth binds it to the defect. The hybrid ran only on its structures, so a level beside a charge of +1 isn't settled here either.", "As the Fermi level rises through the gap, the defect's charge seems to go from +2 to +1, then 0, then −1. (+2/+1) isn't settled, and came out 0.27 eV above the valence-band top and 8.53 eV below the conduction-band bottom. (+1/0) isn't settled, and came out 1.11 eV above the valence-band top and 7.69 eV below the conduction-band bottom. (0/−1) lies 1.31 eV above the valence-band top and 7.49 eV below the conduction-band bottom.", "Counting from the valence-band top, the study from r²SCAN's energies, in the same gap, has (+2/0) unsettled at 0.13 eV; (0/−1) at 3.16 eV. That study's energy at a charge of 0 isn't plain r²SCAN's, whose self-interaction tends to spread a carrier. The trapped hole's energy is taken from its orbital, as calculated in the same structure without that carrier. Not all of that study's levels are settled.", "At a charge of −1, it has 6 F at 2.02 Å, where Sc had 6 F at 2.02 Å. At a charge of 0, with one unpaired electron and 95% of the atoms' spin on one Zn and four F, it has 6 F at 1.87 to 2.02 Å, where Sc had 6 F at 2.02 Å. At a charge of +1, it has 5 F at 1.89 to 2.22 Å, where Sc had 6 F at 2.02 Å (of which 1 F is now 3.08 Å away), and lies 0.4 Å off the site, and one F atom has moved 1.8 Å off its site, and two F have formed a bond of 1.55 Å. At a charge of +2, with one unpaired electron and 82% of the atoms' spin on one Zn and three F, it has 5 F at 1.84 to 2.21 Å, where Sc had 6 F at 2.02 Å (of which 1 F is now 3.05 Å away), and lies 0.4 Å off the site, and one F atom has moved 1.8 Å off its site, and two F have formed a bond of 1.59 Å.", "At a charge of +1, HSE06 leaves a force of 1.3 eV/Å, net of any in the perfect cell, on an atom, so that state might gain up to some tenths of an eV by relaxing. With self-interaction taken out, the study in r²SCAN traps a hole 3.16 eV from the valence-band top, at a charge of 0. Methods can differ by half an eV or more on such a carrier, even on one structure.", "That near the valence-band top, and at so high a charge, (+2/+1) may not lie in the gap at all, given the error of the correction for the cell's size.", "HSE06 often makes so wide a gap too narrow, by a few tenths of an eV or, in the widest, by over 2 eV, so levels may lie further from one edge or both than is given, and one just inside the true gap may be missed.", "The remaining notes are on the crystal's structure and ground state.", "The crystal's relaxation began in space group R32 with 4 atoms in the primitive cell, and ended within 0.03 Å of the higher symmetry of space group Pm-3m."]}, "run_times": {"this_property": ["Our DFT code, r²SCAN single point (4 atoms, 128 k-points): 5 s on 4 vCPUs (AMD EPYC).", "Our DFT code, HSE06 single point with band energies (4 atoms, 5×5×5 k-mesh, bands at 1 k-point): 17 s on 16 vCPUs (AMD EPYC).", "Our DFT code, r²SCAN single point with band energies (4 atoms, 7×7×7 k-mesh, bands at 4 k-points): 3 s on 4 vCPUs (AMD EPYC).", "Our DFT code, r²SCAN DFPT Γ-point phonons, permittivity and Born charges with their ground state (4 atoms, 128 k-points, further k-points of its own for the field's response): 9 s on 4 vCPUs (AMD EPYC).", "pydefect, finite-size charge corrections, 32 runs: 2 to 3 s each on 4 vCPUs (AMD EPYC), summing to 86 s.", "Its runs, timed or not, include those on the perfect crystal, and the semilocal search for the defect's structures."]}}